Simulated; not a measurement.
{"series": "GaN with n Zn on cation sites and n Ti on cation sites, in a cell of 48 formula units, as a film at +2% strain", "what_changes": "the number n", "about": "These values are gathered from the members' own records, and the series may have further members that aren't given here. A pair of members is compared in the methods that have both. The methods disagree on it if two put it in opposite orders, each by more than any stated margin, and it's otherwise too close to tell if one is within that margin. Signs are counted likewise. A percentage is null where the mean size is within the margin. Agreement between methods doesn't show that they're right.", "quantities": [{"quantity": "the wurtzite phase's gap, in eV", "methods_and_checks": ["DFT, from structures that the learned potential PET-MAD proposed. Each semilocal functional has its own relaxations, and any other method is a single point on those of r²SCAN+rVV10. A film is a bulk cell, strained from its own composition's stress-free wurtzite phase. The gap counts a defect's level. The nearest checks against measurements follow. The HSE06 gap, against AlScN, AlBN, AlYN and ZnMgO films: 12% off on 13 values (mark 10%); the changes are 39% off; 7 of 8 go the right way. This missed our marks."], "members": [{"member": "n = 0 (Ga48N48)", "r²SCAN+rVV10": 2.12, "r²SCAN": 2.11, "PBEsol": 1.66, "LDA": 1.9, "HSE06": 3.0, "G₀W₀@r²SCAN": 3.29}, {"member": "n = 4 (Ga40Zn4Ti4N48)", "r²SCAN+rVV10": 1.94, "r²SCAN": 1.95, "PBEsol": 1.62, "LDA": 1.63, "HSE06": 2.85}, {"member": "n = 8 (Ga32Zn8Ti8N48)", "r²SCAN+rVV10": 1.67, "r²SCAN": 1.69, "PBEsol": 1.43, "LDA": 1.38, "HSE06": 2.58}], "agreement": {"margin": 0.03, "all methods": {"on_each_member's_sign": {"agree": 3, "disagree": 0}, "on_each_pair's_order": {"agree": 3, "disagree": 0}}, "r²SCAN against r²SCAN+rVV10": {"on_each_member's_sign": {"agree": 3, "disagree": 0}, "on_each_pair's_order": {"agree": 3, "disagree": 0}, "mean_difference": 0.00667, "mean_absolute_difference_as_percent_of_the_mean_size": 0.7, "mean_absolute_difference_in_changes_between_members_as_percent_of_their_mean_size": 6.7}, "PBEsol against r²SCAN+rVV10": {"on_each_member's_sign": {"agree": 3, "disagree": 0}, "on_each_pair's_order": {"agree": 3, "disagree": 0}, "mean_difference": -0.34, "mean_absolute_difference_as_percent_of_the_mean_size": 17.8, "mean_absolute_difference_in_changes_between_members_as_percent_of_their_mean_size": 48.9}, "LDA against r²SCAN+rVV10": {"on_each_member's_sign": {"agree": 3, "disagree": 0}, "on_each_pair's_order": {"agree": 3, "disagree": 0}, "mean_difference": -0.273, "mean_absolute_difference_as_percent_of_the_mean_size": 14.3, "mean_absolute_difference_in_changes_between_members_as_percent_of_their_mean_size": 20.0}, "HSE06 against r²SCAN+rVV10": {"on_each_member's_sign": {"agree": 3, "disagree": 0}, "on_each_pair's_order": {"agree": 3, "disagree": 0}, "mean_difference": 0.9, "mean_absolute_difference_as_percent_of_the_mean_size": 47.1, "mean_absolute_difference_in_changes_between_members_as_percent_of_their_mean_size": 6.7}}}, {"quantity": "the barrier to uniform reversal by the layered hexagonal structure, in meV per formula unit", "methods_and_checks": ["DFT, from structures that the learned potential PET-MAD proposed. Each semilocal functional has its own relaxations, and any other method is a single point on those of r²SCAN+rVV10. A film is a bulk cell, strained from its own composition's stress-free wurtzite phase. A barrier is its top over the starting state, so it leaves out the larger climb from any lower structure on the way. Barriers have no measured values. The nearest checks against measurements follow, for r²SCAN+rVV10. The steepest slope of a uniform reversal's energy against its polarisation, in stress-free cells, against alloy films' coercive fields: 4.0 times as large on 9 values (mark 50%). This missed our marks. In clamped AlScN it's 6 times. Films switch by nuclei and moving walls. That slope's relative changes, against those of coercive fields: the changes are 39% off; 12 of 14 go the right way. This met our marks."], "members": [{"member": "n = 0 (Ga48N48)", "r²SCAN+rVV10": 486.6, "r²SCAN": 486.4, "PBEsol": 464.2, "LDA": 485.2, "HSE06": 491.6, "RPA@r²SCAN": 494.3}, {"member": "n = 4 (Ga40Zn4Ti4N48)", "r²SCAN+rVV10": 371.2, "r²SCAN": 374.3, "PBEsol": 350.5, "LDA": 365.0, "HSE06": 381.1}, {"member": "n = 8 (Ga32Zn8Ti8N48)", "r²SCAN+rVV10": 311.5, "r²SCAN": 316.4, "PBEsol": 292.7, "LDA": 302.8, "HSE06": 325.5}], "agreement": {"margin": 2.0, "all methods": {"on_each_member's_sign": {"agree": 3, "disagree": 0}, "on_each_pair's_order": {"agree": 3, "disagree": 0}}, "r²SCAN against r²SCAN+rVV10": {"on_each_member's_sign": {"agree": 3, "disagree": 0}, "on_each_pair's_order": {"agree": 3, "disagree": 0}, "mean_difference": 2.6, "mean_absolute_difference_as_percent_of_the_mean_size": 0.7, "mean_absolute_difference_in_changes_between_members_as_percent_of_their_mean_size": 2.9}, "PBEsol against r²SCAN+rVV10": {"on_each_member's_sign": {"agree": 3, "disagree": 0}, "on_each_pair's_order": {"agree": 3, "disagree": 0}, "mean_difference": -20.6, "mean_absolute_difference_as_percent_of_the_mean_size": 5.3, "mean_absolute_difference_in_changes_between_members_as_percent_of_their_mean_size": 2.1}, "LDA against r²SCAN+rVV10": {"on_each_member's_sign": {"agree": 3, "disagree": 0}, "on_each_pair's_order": {"agree": 3, "disagree": 0}, "mean_difference": -5.43, "mean_absolute_difference_as_percent_of_the_mean_size": 1.4, "mean_absolute_difference_in_changes_between_members_as_percent_of_their_mean_size": 4.2}, "HSE06 against r²SCAN+rVV10": {"on_each_member's_sign": {"agree": 3, "disagree": 0}, "on_each_pair's_order": {"agree": 3, "disagree": 0}, "mean_difference": 9.63, "mean_absolute_difference_as_percent_of_the_mean_size": 2.5, "mean_absolute_difference_in_changes_between_members_as_percent_of_their_mean_size": 5.1}}}, {"quantity": "the barrier on the lowest free path found, in meV per formula unit", "methods_and_checks": ["DFT, from structures that the learned potential PET-MAD proposed. Each semilocal functional has its own relaxations, and any other method is a single point on those of r²SCAN+rVV10. A film is a bulk cell, strained from its own composition's stress-free wurtzite phase. A barrier is its top over the starting state, so it leaves out the larger climb from any lower structure on the way. On a free path the rows of atoms needn't reverse in step, so its barrier depends on the cell's size. The main method is r²SCAN+rVV10. The other methods have only the saddle that is highest in the main one. Barriers have no measured values. The nearest checks against measurements follow, for r²SCAN+rVV10. The steepest slope of a uniform reversal's energy against its polarisation, in stress-free cells, against alloy films' coercive fields: 4.0 times as large on 9 values (mark 50%). This missed our marks. In clamped AlScN it's 6 times. Films switch by nuclei and moving walls. That slope's relative changes, against those of coercive fields: the changes are 39% off; 12 of 14 go the right way. This met our marks."], "members": [{"member": "n = 0 (Ga48N48)", "r²SCAN+rVV10": 114.9, "r²SCAN": 109.5, "PBEsol": 107.8, "LDA": 115.0, "HSE06": 108.0}, {"member": "n = 4 (Ga40Zn4Ti4N48)", "r²SCAN+rVV10": 95.1, "r²SCAN": 90.3, "PBEsol": 88.7, "LDA": 94.6, "HSE06": 88.3}, {"member": "n = 8 (Ga32Zn8Ti8N48)", "r²SCAN+rVV10": 88.9, "r²SCAN": 84.5, "PBEsol": 82.4, "LDA": 87.6, "HSE06": 82.6}], "agreement": {"margin": 2.0, "all methods": {"on_each_member's_sign": {"agree": 3, "disagree": 0}, "on_each_pair's_order": {"agree": 3, "disagree": 0}}, "r²SCAN against r²SCAN+rVV10": {"on_each_member's_sign": {"agree": 3, "disagree": 0}, "on_each_pair's_order": {"agree": 3, "disagree": 0}, "mean_difference": -4.87, "mean_absolute_difference_as_percent_of_the_mean_size": 4.9, "mean_absolute_difference_in_changes_between_members_as_percent_of_their_mean_size": 3.8}, "PBEsol against r²SCAN+rVV10": {"on_each_member's_sign": {"agree": 3, "disagree": 0}, "on_each_pair's_order": {"agree": 3, "disagree": 0}, "mean_difference": -6.67, "mean_absolute_difference_as_percent_of_the_mean_size": 6.7, "mean_absolute_difference_in_changes_between_members_as_percent_of_their_mean_size": 2.7}, "LDA against r²SCAN+rVV10": {"on_each_member's_sign": {"agree": 3, "disagree": 0}, "on_each_pair's_order": {"agree": 3, "disagree": 0}, "mean_difference": -0.567, "mean_absolute_difference_as_percent_of_the_mean_size": 0.6, "mean_absolute_difference_in_changes_between_members_as_percent_of_their_mean_size": 5.4}, "HSE06 against r²SCAN+rVV10": {"on_each_member's_sign": {"agree": 3, "disagree": 0}, "on_each_pair's_order": {"agree": 3, "disagree": 0}, "mean_difference": -6.67, "mean_absolute_difference_as_percent_of_the_mean_size": 6.7, "mean_absolute_difference_in_changes_between_members_as_percent_of_their_mean_size": 2.3}}}, {"quantity": "the polarisation that reverses by the layered hexagonal structure, in μC/cm²", "methods_and_checks": ["DFT, from structures that the learned potential PET-MAD proposed. Each semilocal functional has its own relaxations, and any other method is a single point on those of r²SCAN+rVV10. A film is a bulk cell, strained from its own composition's stress-free wurtzite phase. The nearest checks against measurements follow, for r²SCAN+rVV10. The polarisation, against the remanent one of AlScN, AlBN, AlYN, AlGdN, GaScN and ZnMgO films: 7% off on 15 values (mark 10%); the changes are 37% off; 6 of 6 go the right way. This met our marks."], "members": [{"member": "n = 0 (Ga48N48)", "r²SCAN+rVV10": 126.8, "r²SCAN": 126.2, "PBEsol": 126.3, "LDA": 128.9}, {"member": "n = 4 (Ga40Zn4Ti4N48)", "r²SCAN+rVV10": 124.1, "r²SCAN": 123.8, "PBEsol": 123.9, "LDA": 126.2}, {"member": "n = 8 (Ga32Zn8Ti8N48)", "r²SCAN+rVV10": 122.2, "r²SCAN": 122.0, "PBEsol": 122.1, "LDA": 124.3}], "agreement": {"margin": 0.3, "all methods": {"on_each_member's_sign": {"agree": 3, "disagree": 0}, "on_each_pair's_order": {"agree": 3, "disagree": 0}}, "r²SCAN against r²SCAN+rVV10": {"on_each_member's_sign": {"agree": 3, "disagree": 0}, "on_each_pair's_order": {"agree": 3, "disagree": 0}, "mean_difference": -0.367, "mean_absolute_difference_as_percent_of_the_mean_size": 0.3, "mean_absolute_difference_in_changes_between_members_as_percent_of_their_mean_size": 8.7}, "PBEsol against r²SCAN+rVV10": {"on_each_member's_sign": {"agree": 3, "disagree": 0}, "on_each_pair's_order": {"agree": 3, "disagree": 0}, "mean_difference": -0.267, "mean_absolute_difference_as_percent_of_the_mean_size": 0.2, "mean_absolute_difference_in_changes_between_members_as_percent_of_their_mean_size": 8.7}, "LDA against r²SCAN+rVV10": {"on_each_member's_sign": {"agree": 3, "disagree": 0}, "on_each_pair's_order": {"agree": 3, "disagree": 0}, "mean_difference": 2.1, "mean_absolute_difference_as_percent_of_the_mean_size": 1.7, "mean_absolute_difference_in_changes_between_members_as_percent_of_their_mean_size": 0.0}}}]}